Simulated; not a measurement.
{"material": "amorphous Y₀.₉Hf₀.₁O₁.₅₅ on InAs", "family": "amorphous insulators on silicon, germanium and other cubic channels", "design": {"channel": "InAs", "host": "Y", "guest": "Hf", "share": 0.1, "nitrogen": 0}, "what": "band alignment of amorphous Y₀.₉Hf₀.₁O₁.₅₅ and InAs(001), as the mean of 10 stacks", "method": "A stack is periodic, with two abrupt interfaces on InAs(001), and has no native oxide, interlayer, hydrogen or fixed charge. Both of the channel's faces end in In. The insulator has just enough extra anions to take the electrons of the faces' cut bonds. The insulator was melted and quenched between the faces by the learned potential PET-MAD, with every mass set to 25 u, under restraints that keep the channel whole, its back bonds free of anions, the anions apart and the film unpolarised. Then r²SCAN relaxed it for up to about eight steps at one k-point, with the channel's inner planes held, and lined up the two sides by the potentials at their atoms. The insulator's edges are medians over 6 cells of the glass alone, which PET-MAD quenched and r²SCAN relaxed. They are from PBE0 with 1/ε∞ of exact exchange, in one snapshot of PET-MAD's zero-point and 300 K vibrations. The channel's edges are HSE06's at r²SCAN's lattice, with the valence edge raised as spin–orbit coupling raises r²SCAN's. The code is our DFT code, but for the channel's lattice and spin–orbit shift and the glass's ε∞, which are VASP's. The optical permittivity is from r²SCAN in VASP.", "check_against_measurements": {"summary": "This method failed its check, against internal photoemission from one group on 12 channels and photoemission from seven groups on silicon. Between channels, a change in the insulator's conduction edge over the channel's valence edge was 0.68 eV off (root mean square), where 0.5 was allowed and predicting no change gives 0.70. A change of insulator was 0.69 eV off for electrons, against 0.64, and 0.87 for holes, against 0.92. Without silica, both were about twice as far off as predicting no change. Against internal photoemission, the conduction edges of insulators other than silica lay 0.5 eV too low on silicon, on average, and 0.5 eV too high on germanium. Barriers for holes were 0.7 eV too high on average, and Al₂O₃'s and HfO₂'s on silicon 0.9 to 2.3 eV too high. Nine of the alloy channels weren't compared, SiGe among them. The channel's gap, which the barrier for electrons subtracts, is unchecked, as are the density, the permittivity and the bonds.", "properties": {}}, "caveats": ["The potential feels no long-range field, and it sets where the ions near the interface end up, and so the interface's dipole. Melting eight pairs again in r²SCAN moved their mean barriers by up to 0.7 eV, and the standard errors leave that out.", "A stack has a gap if r²SCAN gives it over 0.3 eV at its one k-point. The others are averaged in, and the mean is unsound if they are the majority.", "By our own rule, a cell is partly crystallised if its cations' strongest Bragg peak is over half a perfect crystal's. Glassy ones have 0.15 to 0.4 of it, and some lie between.", "The hybrid's gaps of these glasses can miss those of real films by about 2 eV either way. Silica's is 9.9 eV against a measured 8.9 (Afanas'ev and Stesmans, 2000)."], "percent_of_stacks_with_a_gap": 100.0, "channel_gap_ev": 0.236, "values": {"electron_barrier_ev": 3.227, "hole_barrier_ev": 2.283, "insulator_gap_ev": 5.746, "density_g_cm3": 5.398, "optical_permittivity": 3.821}, "standard_errors_of_sampling": {"electron_barrier_ev": 0.116, "hole_barrier_ev": 0.094, "insulator_gap_ev": 0.08, "density_g_cm3": 0.05, "optical_permittivity": 0.027}, "standard_deviation_between_stacks_ev": 0.283, "with_the_glass_edges_from": {"r2scan": {"electron_barrier_ev": 2.664, "hole_barrier_ev": 1.2}, "hse06": {"electron_barrier_ev": 2.92, "hole_barrier_ev": 1.926}, "dielectric_dependent_pbe0_at_rest": {"electron_barrier_ev": 3.303, "hole_barrier_ev": 2.415}}, "partly_crystallised_but_counted_with_the_rest": {"stacks": "0 of 10", "cells_of_the_glass": "2 of 6"}, "definitions": "The barrier for holes is the channel's valence edge less the insulator's, and that for electrons is the insulator's conduction edge less the channel's. By our own rule, the glass's valence edge passes over one filled level for every 20 anions, which in oxides usually puts it 0.2 to 0.7 eV under the highest, and with nitrogen can put it further. Its conduction edge passes over up to as many empty levels that are spread over fewer than ten atoms.", "run_times": ["r²SCAN and HSE06 on the channel's crystal in our DFT code (8 atoms): 52 s on 16 vCPUs (AMD EPYC).", "melt, quench and vibrations of the glass with PET-MAD, 6 runs (102 atoms): 1,525 to 1,653 s each on 4 vCPUs (AMD EPYC).", "r²SCAN relaxation of the glass in our DFT code, 6 runs (102 atoms): 103 to 610 s each on 16 vCPUs (AMD EPYC, Intel Xeon).", "levels of the glass in our DFT code, once with HSE06 and twice with dielectric-dependent PBE0, 6 runs (102 atoms): 237 to 523 s each on 16 vCPUs (AMD EPYC).", "melt and quench of the insulator on the channel with PET-MAD, 10 runs (248 atoms): 1,187 to 2,760 s each on 16 vCPUs (AMD EPYC).", "r²SCAN relaxation of the stack in our DFT code, 10 runs (248 atoms): 306 to 734 s each on 16 vCPUs (AMD EPYC, Intel Xeon)."]}